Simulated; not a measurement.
{"formula": "BaCuBi3", "space_group": "Pmn2_1", "property": "orbital make-up of the electronic states", "method": {"name": "r²SCAN+rVV10, with Löwdin's projections of the states", "program": "our DFT code", "known_error": "In our tests on 61 crystals, our DFT code and VASP agreed within 0.05 eV on a centre and 1 point on a share nine times in ten, but another choice of orbitals often changes a share by 10 to 60% of itself, and typically moves a centre by 0.1 eV, or by 0.3 for an early metal's d and 0.7 for a metal's p."}, "notes": ["Our DFT code projects the states on free atoms' orbitals, made orthogonal by Löwdin's method, and our own script averages over energy, so counts and shares are approximate.", "A shell's centre is the mean energy of the middle 80% of its filled states, over all its element's atoms, and its marks are the means around their 10% and 90% points. Its count includes its share of the bonds, so a formally empty shell has one too.", "Energies are from the Fermi level, and states are counted down to −12 eV, or −17 for Ba 5p, Bi 6s and Bi 6p. A shell may have gaps between its marks, so its centre is a mean and needn't be a level. Weight in a distant band can pull a mark far out, and the centre too.", "Densities of states are of both spins, and are converged to about 5%, except beside narrow peaks and in dips. Those at the Fermi level are averaged over about 0.1 eV, so beside a steep edge they take in its tail.", "The rest of the states lies in shells that aren't named, such as most elements' outer s, or in no orbital, as between the atoms. Most metals' empty p shells aren't projected on, so their neighbours' counts and shares take in part of that weight.", "The empty d shell of Ba is projected on for the shares, and not for the counts.", "The d shell of Ba is wide enough to take in part of the neighbours' states, so its weight at the Fermi level can be too high.", "These states are calculated without spin–orbit coupling, which would split Ba 5p and Bi 6p."], "structure": {"cell": {"a": 6.992, "b": 6.537, "c": 6.621}, "sites": [["Ba", "2a", 0, 0.1582, 0], ["Cu", "2a", 0, 0.6202, 0.2714], ["Bi", "2a", 0, 0.901, 0.5547], ["Bi", "4b", 0.2424, 0.3381, 0.4595]], "relaxed_in": "r²SCAN+rVV10", "starting_structure": "a calculated one from the Alexandria database"}, "values": {"filled_shells": {"Ba 5p": {"electrons_per_atom": 6.0, "centre_eV": -14.01, "lower_mark_eV": -14.2, "upper_mark_eV": -13.2}, "Cu 3d": {"electrons_per_atom": 9.8, "centre_eV": -3.24, "lower_mark_eV": -3.8, "upper_mark_eV": -2.3}, "Bi 6s": {"electrons_per_atom": 1.9, "centre_eV": -10.92, "lower_mark_eV": -12.2, "upper_mark_eV": -7.0}, "Bi 6p": {"electrons_per_atom": 3.6, "centre_eV": -2.59, "lower_mark_eV": -5.5, "upper_mark_eV": -0.6}}, "states_at_the_fermi_level_per_eV_per_atom": 0.49, "mean_states_per_eV_per_atom_in_ranges_from_the_fermi_level": {"−1.5 to 0 eV": 0.51, "−0.3 to 0 eV": 0.49, "0 to 0.3 eV": 0.46, "0 to 1.5 eV": 0.49}, "shares_at_the_fermi_level_percent": {"Bi 6p": 71, "Ba 5d": 13, "Cu 3d": 5, "Bi 6s": 5, "the rest": 6}, "states_at_the_fermi_level_per_eV_per_atom_of_its_element": {"Ba 5d": 0.31, "Cu 3d": 0.13, "Bi 6s": 0.04, "Bi 6p": 0.58}}, "ground_state": {"method": "r²SCAN+rVV10", "program": "our DFT code", "energy_above_hull_meV_per_atom": 131, "magnetic_order": "none"}, "notes_on_the_results": {"notes": ["Within 1.5 eV of the Fermi level the density of states, per eV and atom and averaged over about 0.1 eV, is highest (0.68) at −1.10 eV. Within 1.5 eV of the Fermi level it is lowest (0.35) at +0.40 eV."]}, "run_times": {"this_property": ["Our DFT code, r²SCAN+rVV10 single point with density of states, 2 runs (10 atoms, 180 k-points, 10×10×10 k-mesh for the density of states): 1.9 to 2.3 min each on 16 vCPUs (Intel Xeon).", "Of these, the runs added for the analysis of the shells (methods run: r²SCAN+rVV10) used 31 vCPU-minutes.", "Of these, the runs added for the analysis of the Fermi level (methods run: r²SCAN+rVV10) used 36 vCPU-minutes.", "A calculation may also rest on runs that weren't added for it."]}}